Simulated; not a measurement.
{"formula": "Lu2SiO5", "space_group": "P2_1/c", "property": "point defect", "of": {"defect": "interstitial Lu"}, "method": {"name": "HSE06 supercell at one k-point, with the atoms held where r²SCAN left them after a search in PBEsol, and corrected for its size", "program": "VASP 6.6.1, with our DFT code for the band gap and the permittivities, and pydefect 0.10.1 for the correction"}, "notes": ["Charges from +3 to −1 were calculated, in a supercell of 128 atoms whose images lie 12.1 Å apart. There, at one mean-value k-point, away from Γ, VASP relaxed 14 defect structures with PBEsol, and then, with r²SCAN, the best at each charge that the defect held. A relaxation stops, often at its first step in the second functional, once it is predicted to gain under 4 meV more in the first or 8 meV in the second, and that gain is counted. One that runs out of steps may have up to 50 meV left. The size correction (after Kumagai and Oba) uses a static permittivity of 10.6 to 12.7 by axis.", "Each charge's spin was chosen at a k-point that splits degenerate levels, and in PBEsol unless another came close there, so a higher one may be the true one. Only its likeliest places were calculated, so a lower one may have been missed. Only the nearest neighbours are listed, so longer bonds may be left out.", "The remaining notes are on the crystal's structure and ground state.", "A real form can lie above another if it is made at high pressure or temperature. DFT can also misrank two forms, as r²SCAN puts rutile above anatase, and hcp Co above bcc.", "The gap in r²SCAN is typically 20 to 30% too narrow, by our tests."], "caution": "Some of these results are doubtful; see the notes after them.", "structure": {"cell": {"a": 9.044, "b": 6.636, "c": 6.609, "beta": 101.55}, "sites": [["Lu", "4e", 0.0328, 0.1187, 0.2296], ["Lu", "4e", 0.3557, 0.141, 0.0082], ["Si", "4e", 0.2978, 0.5966, 0.0002], ["O", "4e", 0.1081, 0.1216, 0.925], ["O", "4e", 0.1152, 0.6455, 0.9769], ["O", "4e", 0.2884, 0.0599, 0.3023], ["O", "4e", 0.3565, 0.0632, 0.6842], ["O", "4e", 0.3993, 0.704, 0.5031]], "relaxed_in": "r²SCAN", "starting_structure": "a measured one from the Crystallography Open Database"}, "values": {"host_band_gap_eV": 6.35, "stable_charges": [3, 2, 1, 0], "transition_levels": [{"charges": "+3/+2", "above_valence_band_eV": 4.12, "below_conduction_band_eV": 2.23}, {"charges": "+2/+1", "above_valence_band_eV": 5.19, "below_conduction_band_eV": 1.16}, {"charges": "+1/0", "above_valence_band_eV": 5.68, "below_conduction_band_eV": 0.67}]}, "ground_state": {"method": "r²SCAN", "program": "our DFT code", "energy_above_hull_meV_per_atom": 19, "magnetic_order": "none"}, "notes_on_the_results": {"notes": ["VASP then ran HSE06 on four of the defect's structures and on the perfect cell, with the atoms held. Those are the states that were stable in r²SCAN or might become so, and the hybrid hasn't tested any other charge. The valence-band top is the perfect cell's highest level, moved by r²SCAN's step from its k-point to the true top, and the gap of 6.3 eV is HSE06's by our DFT code.", "As the Fermi level rises through the gap, the defect's charge goes from +3 to +2, then +1, then 0. (+3/+2) lies 4.12 eV above the valence-band top and 2.23 eV below the conduction-band bottom. (+2/+1) lies 5.19 eV above the valence-band top and 1.16 eV below the conduction-band bottom. (+1/0) lies 5.68 eV above the valence-band top and 0.67 eV below the conduction-band bottom. No negative state was found to be stable in the gap.", "Counting from the valence-band top, the study from r²SCAN's energies, in the same gap, has (+3/+2) at 4.07 eV; (+2/+1) at 5.11 eV; (+1/0) at 5.57 eV.", "At a charge of +3, it has 5 O at 1.99 to 2.39 Å, and one Si atom has moved 1.4 Å away from it. At a charge of +2, with one unpaired electron and 78% of the atoms' spin on two Lu, it has 5 O at 2.00 to 2.37 Å, and one Si atom has moved 1.5 Å away from it. At a charge of +1, it has 5 O at 2.12 to 2.46 Å, and one Lu atom has moved 1.2 Å away from it. At a charge of 0, with one unpaired electron and 65% of the atoms' spin on two Lu, it has 7 O at 2.13 to 2.57 Å, and one Lu atom has moved 1.2 Å away from it.", "HSE06 often makes so wide a gap too narrow, by a few tenths of an eV or, in the widest, by over 2 eV, so levels may lie further from one edge or both than is given, and one just inside the true gap may be missed.", "The remaining notes are on the crystal's structure and ground state.", "The crystal lies 19 meV per atom above another structure of this formula, a measured one (COD 2300211) in space group C2/c."], "on_the_method": {"known_error": "This sort of defect wasn't checked systematically, but donors' levels deeper than 0.1 eV were 0.3 eV from measured ones on average, and anion vacancies' 0.5 eV."}}, "run_times": {"this_property": ["Our DFT code, r²SCAN single point (32 atoms, 24 k-points): 24 s on 4 vCPUs (AMD EPYC).", "Our DFT code, HSE06 single point with band energies (32 atoms, 18 k-points, bands at 2 k-points): 2.9 min on 16 vCPUs (AMD EPYC).", "Our DFT code, r²SCAN single point with band energies (32 atoms, 54 k-points, bands at 4 k-points): 13 s on 16 vCPUs (AMD EPYC).", "Our DFT code, r²SCAN DFPT Γ-point phonons, permittivity and Born charges with their ground state (32 atoms, 24 k-points, further k-points of its own for the field's response): 2.2 min on 16 vCPUs (AMD EPYC).", "pydefect, finite-size charge corrections, 19 runs: 2 to 5 s each on 4 vCPUs, summing to 49 s.", "Its runs, timed or not, include those on the perfect crystal, and the semilocal search for the defect's structures."]}}